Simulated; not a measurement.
{"formula": "SrHfO3", "space_group": "Pnma", "property": "an insulator's optical gap, which is its quasiparticle gap less the exciton's binding", "method": {"name": "G₀W₀ with the Bethe–Salpeter equation, starting from the crystal as relaxed in r²SCAN", "program": "dft", "as_run": ["Optical gap by G₀W₀ and the Bethe–Salpeter equation, in the DFT code, from r²SCAN's states on its structure from r²SCAN. Spin–orbit coupling, phonons and the ions' screening are left out."], "by_quantity": ["optical gap: G₀W₀ and the Bethe–Salpeter equation, for the lowest exciton, which may be dark or indirect"], "in_general": "The lowest singlet exciton's binding energy is taken off G₀W₀'s gap from r²SCAN, which copper can make 1 eV too low. Spin–orbit coupling, phonons and the ions' screening are left out. The result missed 45 measured optical gaps above 3 eV by 0.4 eV on average, against HSE06's 0.8. It was 0.3 eV too high in d⁰ and f⁰ oxides under 5 eV, probably partly because our basis is incomplete, and averaged 0.3 too low above 5 eV. The DFT code calculates the quasiparticle levels and solves the equation. Our own scripts extrapolate both in k-points and basis, subtract the binding from the gap, and use the Wannier–Mott formula for an exciton that is too wide.", "caveats": ["No parameter was fitted to measurement, but r²SCAN is G₀W₀'s usual start here because it came nearest to measured gaps in tests, which may have included this crystal."]}, "notes": ["Optical gap by G₀W₀ and the Bethe–Salpeter equation, in the DFT code, from r²SCAN's states on its structure from r²SCAN. Spin–orbit coupling, phonons and the ions' screening are left out."], "values": {"optical_gap_by_G₀W₀_and_the_Bethe–Salpeter_equation_in_eV": 6, "energy_of_the_lowest_direct_exciton_by_G₀W₀_and_the_Bethe–Salpeter_equation_in_eV": 6.04, "excess_of_the_least_direct_gap_over_the_band_gap_by_G₀W₀_before_the_exciton_in_eV": 0.04, "binding_energy_of_the_exciton_that_the_optical_gap_counts_in_eV": 0.54, "band_gap_by_G₀W₀_before_the_exciton_in_eV": 6.54, "is_found_to_have_a_dark_or_weak_lowest_exciton_with_no_bright_line_within_0.4_eV_(counted_as_no_if_its_brightness_isn't_calculated)": false}, "structure": {"cell": {"a": 5.798, "b": 8.164, "c": 5.768}, "sites": [["Sr", "4c", 0.0264, 0.25, 0.4943], ["Hf", "4a", 0, 0, 0], ["O", "4c", 0.4849, 0.25, 0.5694], ["O", "8d", 0.2176, 0.5365, 0.7175]], "relaxed_in": "r²SCAN", "starting_structure": "a calculated one from the Materials Project"}, "notes_on_the_results": {"notes": ["Band gap by G₀W₀: 6.54 eV, indirect, from the zone-boundary point k = (0.5, 0, 0.5) to Γ. The least direct gap is 6.58 eV, at Γ. Other k-points, in another valley or along a flat band, lie so near an edge in energy that whether the gap is direct is too close to tell. Taken at face value, the valence band is 0.04 eV lower at Γ than at the zone-boundary point k = (0.5, 0, 0.5). In r²SCAN the valence-band top is at Γ, where G₀W₀'s band is too near its own top to tell which is higher. Here k is in the reciprocal axes of the conventional cell.", "On r²SCAN's bands, all moved by one shift, the equation binds the lowest singlet exciton by 0.57 eV below the least direct gap, with an electronic permittivity of 3.77 in the random-phase approximation, after numerical corrections to the 0.54 and 0.54 eV that meshes of 64 and 108 k-points give. On G₀W₀'s own levels, by a run on a coarse mesh, that becomes 0.54 eV.", "The lowest singlet is dark, with an oscillator strength under 0.0001 per nm³. It sets the optical gap all the same, since it can still absorb a little, by itself or with a phonon. The first bright line lies about 109 meV above it.", "Optical gap: 6.00 eV, with a numerical error of about 0.10 eV. The binding energy is taken off the band gap, which lies a little under the least direct one."], "on_the_method": {"uncertainty_of_the_calculation": {"optical gap": "0.1 eV"}}}, "run_times": {"this_calculation": ["G₀W₀@r²SCAN quasiparticle energies with their ground state, 4 runs (20 atoms): from 12 s (2 k-points, 728 bands, 100 eV screening cutoff) to 49 s (2 k-points, 1,422 bands, 165 eV screening cutoff) on 4 vCPUs (AMD EPYC), summing to 2.0 min.", "G₀W₀@r²SCAN quasiparticle energies with their ground state, 2 runs (20 atoms): 21 s (3×3×3 k-mesh, 728 bands, 100 eV screening cutoff) and 39 s (2 k-points, 2,707 bands, 260 eV screening cutoff) on 16 vCPUs (AMD EPYC).", "r²SCAN single point with band energies (20 atoms, 36 k-points, bands at 8 k-points): 27 s on 4 vCPUs (AMD EPYC 7R43).", "r²SCAN single point with band energies, 2 runs (20 atoms, 150 k-points): 6 s (bands at 16 k-points) and 22 s (bands at 53 k-points) on 16 vCPUs.", "r²SCAN DFPT permittivity and Born charges with their ground state (20 atoms, 54 k-points, 96-point k-mesh for the field's response in a reduced basis): 2.7 min on 16 vCPUs (Intel Xeon).", "BSE@r²SCAN singlet and triplet excitons with their ground state and RPA screening, 4 runs (20 atoms, 26 valence and 8 conduction bands, 219 empty bands in the screening, 50 eV screening cutoff): from 93 s (24 k-points) to 14 min (108 k-points) on 16 vCPUs, summing to 22 min.", "BSE@r²SCAN singlet and triplet excitons with their ground state and RPA screening (20 atoms, 24 k-points, 43 valence and 43 conduction bands, 715 empty bands in the screening, 110 eV screening cutoff): 5.7 min on 32 vCPUs (Intel Xeon).", "BSE@G₀W₀@r²SCAN singlet exciton with its quasiparticle energies and ground state (20 atoms, 64 k-points, 26 valence and 8 conduction bands, 620 empty bands in the screening, 100 eV screening cutoff): 41 min on 16 vCPUs (AMD EPYC).", "Together these used 21 vCPU-hours."]}}